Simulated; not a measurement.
{"material": "amorphous Al₀.₇Ge₀.₃O₁.₆₅ on GaN", "family": "amorphous insulators on GaN and silicon carbide", "design": {"channel": "GaN", "host": "Al", "guest": "Ge", "share": 0.3, "nitrogen": 0}, "what": "one periodic stack of amorphous Al₀.₇Ge₀.₃O₁.₆₅ and GaN(0001), with two interfaces", "formula": "Al32Ga120Ge14H18N120O85", "method": "Quenched from the melt with the learned potential PET-MAD, and partly relaxed in r²SCAN with the channel's inner planes held. The barriers use this stack's line-up, HSE06 edges for the channel, and dielectric-dependent PBE0 edges for the vibrating glass. The channel is two mirrored halves, whose backs are capped with hydrogen and face each other across a gap.", "check_against_measurements": {"summary": "Barriers for holes were compared with 18 photoemission values from three groups, mostly of simple oxides on GaN. A change of insulator within one group's values was 0.63 eV off, against 1.03 eV for predicting no change, but among the metal oxides alone it was hardly better than predicting no change. Barriers for electrons failed the same check (1.6 eV off, no better than no change), and oxynitrides, the interface's own dipole and the other properties are unchecked.", "properties": {"barrier for holes": {"bar": "missed, with an error in a change of 0.63 eV, where 0.5 was allowed and predicting no change gives 1.03", "least_change_taken_as_resolved": "0.65 eV"}}, "failed": {"barrier for electrons": "an error in a change of 1.63 eV, against a bar of 0.50 and 1.60 for predicting no change"}}, "known_limit": "Against 12 measured cases on GaN and SiC, ten of this method's conduction edges were within about 0.8 eV, as often high as low. MgO's was about 3 eV too low, and that of an oxide of Al and Ti 1.5 eV too high. So a change in the barrier for electrons between insulators was no better than predicting none.", "caveats": ["By our own rule, a cell is partly crystallised if its cations' strongest Bragg peak is over half a perfect crystal's. Glassy ones have 0.15 to 0.4 of it, and some lie between.", "The hybrid's gaps of these glasses can miss those of real films by about 2 eV either way. Silica's is 9.9 eV against a measured 8.9 (Afanas'ev and Stesmans, 2000), and MgO's barriers on GaN are 2.3 eV for holes and 0.1 for electrons, against a measured 1.2 and 2.8 (Supardan and colleagues, 2019)."], "against_photoemission": "This very pair wasn't compared. In the check's Al₂O₃ on GaN, the insulator's conduction edge over the channel's valence edge is 0.13 eV above the median of 3 series of measurements (whose values span 0.8 eV), and the barrier for holes is within 0.1 eV of the median of 2 series of measurements (whose values span 0.8 eV). This design may miss by another amount.", "quench_ps": 14.1, "partly_crystallised": false, "strongest_bragg_peak_of_the_cations": 0.213, "barriers_ev": {"electrons": 1.815, "holes": 1.686}, "r2scan_gap_at_one_k_point_ev": 1.359, "largest_force_left_ev_angstrom": 0.13, "structure_from_learned_potential": {"lattice_angstrom": [[9.567, 5.524, 0.0], [-9.567, 5.524, 0.0], [0.0, 0.0, 46.108]], "sites_fractional": [["Ga", 0.9999, 0.4944, 0.6113], ["Ga", 0.1673, 0.8246, 0.6099], ["Ga", 0.0018, 0.9991, 0.6074], ["Ga", 0.1689, 0.3354, 0.6068], ["Ga", 0.3358, 0.669, 0.6092], ["Ga", 0.3348, 0.1615, 0.6056], ["Ga", 0.4993, 0.4954, 0.6064], ["Ga", 0.6701, 0.8344, 0.6088], ["Ga", 0.5003, 0.0053, 0.6091], ["Ga", 0.6706, 0.3411, 0.6104], ["Ga", 0.8315, 0.6682, 0.6098], ["Ga", 0.8345, 0.1666, 0.6077], ["N", 0.166, 0.6575, 0.5947], ["N", 0.3305, 0.9937, 0.5938], ["N", 0.1683, 0.167, 0.5943], ["N", 0.334, 0.5013, 0.5942], ["N", 0.5022, 0.8375, 0.5959], ["N", 0.5004, 0.3288, 0.5937], ["N", 0.662, 0.6665, 0.5935], ["N", 0.8349, 0.9983, 0.5944], ["N", 0.6695, 0.1723, 0.5954], ["N", 0.839, 0.5046, 0.5954], ["N", 0.0032, 0.8331, 0.5957], ["N", 0.0016, 0.3312, 0.5941], ["Ga", 0.1661, 0.6646, 0.5528], ["Ga", 0.3327, 0.9981, 0.552], ["Ga", 0.1667, 0.1668, 0.5518], ["Ga", 0.3336, 0.5008, 0.552], ["Ga", 0.5001, 0.8338, 0.5529], ["Ga", 0.5009, 0.3328, 0.5517], ["Ga", 0.6665, 0.6672, 0.5519], ["Ga", 0.8332, 0.9996, 0.5521], ["Ga", 0.6669, 0.168, 0.5528], ["Ga", 0.8347, 0.5008, 0.5532], ["Ga", 0.0006, 0.8326, 0.5529], ["Ga", 0.0002, 0.334, 0.5522], ["N", 0.0, 0.5, 0.5383], ["N", 0.1667, 0.8333, 0.5383], ["N", 0.0, 0.0, 0.5383], ["N", 0.1667, 0.3333, 0.5383], ["N", 0.3333, 0.6667, 0.5383], ["N", 0.3333, 0.1667, 0.5383], ["N", 0.5, 0.5, 0.5383], ["N", 0.6667, 0.8333, 0.5383], ["N", 0.5, 0.0, 0.5383], ["N", 0.6667, 0.3333, 0.5383], ["N", 0.8333, 0.6667, 0.5383], ["N", 0.8333, 0.1667, 0.5383], ["Ga", 0.0, 0.5, 0.4959], ["Ga", 0.1667, 0.8333, 0.4959], ["Ga", 0.0, 0.0, 0.4959], ["Ga", 0.1667, 0.3333, 0.4959], ["Ga", 0.3333, 0.6667, 0.4959], ["Ga", 0.3333, 0.1667, 0.4959], ["Ga", 0.5, 0.5, 0.4959], ["Ga", 0.6667, 0.8333, 0.4959], ["Ga", 0.5, 0.0, 0.4959], ["Ga", 0.6667, 0.3333, 0.4959], ["Ga", 0.8333, 0.6667, 0.4959], ["Ga", 0.8333, 0.1667, 0.4959], ["N", 0.1667, 0.6667, 0.482], ["N", 0.3333, 1.0, 0.482], ["N", 0.1667, 0.1667, 0.482], ["N", 0.3333, 0.5, 0.482], ["N", 0.5, 0.8333, 0.482], ["N", 0.5, 0.3333, 0.482], ["N", 0.6667, 0.6667, 0.482], ["N", 0.8333, 1.0, 0.482], ["N", 0.6667, 0.1667, 0.482], ["N", 0.8333, 0.5, 0.482], ["N", 0.0, 0.8333, 0.482], ["N", 1.0, 0.3333, 0.482], ["Ga", 0.1667, 0.6667, 0.4395], ["Ga", 0.3333, 1.0, 0.4395], ["Ga", 0.1667, 0.1667, 0.4395], ["Ga", 0.3333, 0.5, 0.4395], ["Ga", 0.5, 0.8333, 0.4395], ["Ga", 0.5, 0.3333, 0.4395], ["Ga", 0.6667, 0.6667, 0.4395], ["Ga", 0.8333, 1.0, 0.4395], ["Ga", 0.6667, 0.1667, 0.4395], ["Ga", 0.8333, 0.5, 0.4395], ["Ga", 0.0, 0.8333, 0.4395], ["Ga", 1.0, 0.3333, 0.4395], ["N", 0.0, 0.5, 0.4257], ["N", 0.1667, 0.8333, 0.4257], ["N", 0.0, 0.0, 0.4257], ["N", 0.1667, 0.3333, 0.4257], ["N", 0.3333, 0.6667, 0.4257], ["N", 0.3333, 0.1667, 0.4257], ["N", 0.5, 0.5, 0.4257], ["N", 0.6667, 0.8333, 0.4257], ["N", 0.5, 0.0, 0.4257], ["N", 0.6667, 0.3333, 0.4257], ["N", 0.8333, 0.6667, 0.4257], ["N", 0.8333, 0.1667, 0.4257], ["Ga", 0.0, 0.5, 0.3832], ["Ga", 0.1667, 0.8333, 0.3832], ["Ga", 0.0, 0.0, 0.3832], ["Ga", 0.1667, 0.3333, 0.3832], ["Ga", 0.3333, 0.6667, 0.3832], ["Ga", 0.3333, 0.1667, 0.3832], ["Ga", 0.5, 0.5, 0.3832], ["Ga", 0.6667, 0.8333, 0.3832], ["Ga", 0.5, 0.0, 0.3832], ["Ga", 0.6667, 0.3333, 0.3832], ["Ga", 0.8333, 0.6667, 0.3832], ["Ga", 0.8333, 0.1667, 0.3832], ["N", 0.1667, 0.6667, 0.3693], ["N", 0.3333, 1.0, 0.3693], ["N", 0.1667, 0.1667, 0.3693], ["N", 0.3333, 0.5, 0.3693], ["N", 0.5, 0.8333, 0.3693], ["N", 0.5, 0.3333, 0.3693], ["N", 0.6667, 0.6667, 0.3693], ["N", 0.8333, 1.0, 0.3693], ["N", 0.6667, 0.1667, 0.3693], ["N", 0.8333, 0.5, 0.3693], ["N", 0.0, 0.8333, 0.3693], ["N", 1.0, 0.3333, 0.3693], ["H", 0.3333, 1.0, 0.3472], ["H", 0.1667, 0.1667, 0.3472], ["H", 0.3333, 0.5, 0.3472], ["H", 0.5, 0.8333, 0.3472], ["H", 0.6667, 0.6667, 0.3472], ["H", 0.6667, 0.1667, 0.3472], ["H", 0.8333, 0.5, 0.3472], ["H", 0.0, 0.8333, 0.3472], ["H", 1.0, 0.3333, 0.3472], ["Ga", 0.9994, 0.5087, 0.0004], ["Ga", 0.1723, 0.8445, 0.0027], ["Ga", 0.0011, 0.0021, 0.0023], ["Ga", 0.1572, 0.3286, 0.9983], ["Ga", 0.3283, 0.6667, 0.9971], ["Ga", 0.3367, 0.1771, 0.0014], ["Ga", 0.4998, 0.5116, 0.9981], ["Ga", 0.6675, 0.836, 0.0063], ["Ga", 0.4982, 0.0061, 0.9992], ["Ga", 0.67, 0.339, 0.0008], ["Ga", 0.8332, 0.6685, 0.0021], ["Ga", 0.8276, 0.167, 0.9976], ["N", 0.1685, 0.6727, 0.0139], ["N", 0.3379, 0.0077, 0.0154], ["N", 0.166, 0.1692, 0.015], ["N", 0.3261, 0.4998, 0.0119], ["N", 0.4974, 0.835, 0.0118], ["N", 0.5066, 0.3481, 0.0135], ["N", 0.6686, 0.6715, 0.0156], ["N", 0.833, 0.0051, 0.0149], ["N", 0.6643, 0.167, 0.0136], ["N", 0.8354, 0.5056, 0.0156], ["N", 0.0008, 0.8347, 0.0146], ["N", 0.9919, 0.3367, 0.0127], ["Ga", 0.1668, 0.6668, 0.0562], ["Ga", 0.3345, 0.0014, 0.057], ["Ga", 0.1672, 0.1678, 0.0566], ["Ga", 0.3319, 0.4995, 0.055], ["Ga", 0.4977, 0.8333, 0.0561], ["Ga", 0.5015, 0.336, 0.0559], ["Ga", 0.6665, 0.6655, 0.0575], ["Ga", 0.8345, 0.0023, 0.0572], ["Ga", 0.667, 0.1666, 0.0559], ["Ga", 0.834, 0.5003, 0.057], ["Ga", 1.0, 0.8332, 0.0569], ["Ga", 0.9988, 0.3336, 0.0554], ["N", 0.0, 0.5, 0.0702], ["N", 0.1667, 0.8333, 0.0702], ["N", 0.0, 0.0, 0.0702], ["N", 0.1667, 0.3333, 0.0702], ["N", 0.3333, 0.6667, 0.0702], ["N", 0.3333, 0.1667, 0.0702], ["N", 0.5, 0.5, 0.0702], ["N", 0.6667, 0.8333, 0.0702], ["N", 0.5, 0.0, 0.0702], ["N", 0.6667, 0.3333, 0.0702], ["N", 0.8333, 0.6667, 0.0702], ["N", 0.8333, 0.1667, 0.0702], ["Ga", 0.0, 0.5, 0.1127], ["Ga", 0.1667, 0.8333, 0.1127], ["Ga", 0.0, 0.0, 0.1127], ["Ga", 0.1667, 0.3333, 0.1127], ["Ga", 0.3333, 0.6667, 0.1127], ["Ga", 0.3333, 0.1667, 0.1127], ["Ga", 0.5, 0.5, 0.1127], ["Ga", 0.6667, 0.8333, 0.1127], ["Ga", 0.5, 0.0, 0.1127], ["Ga", 0.6667, 0.3333, 0.1127], ["Ga", 0.8333, 0.6667, 0.1127], ["Ga", 0.8333, 0.1667, 0.1127], ["N", 0.1667, 0.6667, 0.1265], ["N", 0.3333, 1.0, 0.1265], ["N", 0.1667, 0.1667, 0.1265], ["N", 0.3333, 0.5, 0.1265], ["N", 0.5, 0.8333, 0.1265], ["N", 0.5, 0.3333, 0.1265], ["N", 0.6667, 0.6667, 0.1265], ["N", 0.8333, 1.0, 0.1265], ["N", 0.6667, 0.1667, 0.1265], ["N", 0.8333, 0.5, 0.1265], ["N", 0.0, 0.8333, 0.1265], ["N", 1.0, 0.3333, 0.1265], ["Ga", 0.1667, 0.6667, 0.169], ["Ga", 0.3333, 1.0, 0.169], ["Ga", 0.1667, 0.1667, 0.169], ["Ga", 0.3333, 0.5, 0.169], ["Ga", 0.5, 0.8333, 0.169], ["Ga", 0.5, 0.3333, 0.169], ["Ga", 0.6667, 0.6667, 0.169], ["Ga", 0.8333, 1.0, 0.169], ["Ga", 0.6667, 0.1667, 0.169], ["Ga", 0.8333, 0.5, 0.169], ["Ga", 0.0, 0.8333, 0.169], ["Ga", 1.0, 0.3333, 0.169], ["N", 0.0, 0.5, 0.1829], ["N", 0.1667, 0.8333, 0.1829], ["N", 0.0, 0.0, 0.1829], ["N", 0.1667, 0.3333, 0.1829], ["N", 0.3333, 0.6667, 0.1829], ["N", 0.3333, 0.1667, 0.1829], ["N", 0.5, 0.5, 0.1829], ["N", 0.6667, 0.8333, 0.1829], ["N", 0.5, 0.0, 0.1829], ["N", 0.6667, 0.3333, 0.1829], ["N", 0.8333, 0.6667, 0.1829], ["N", 0.8333, 0.1667, 0.1829], ["Ga", 0.0, 0.5, 0.2253], ["Ga", 0.1667, 0.8333, 0.2253], ["Ga", 0.0, 0.0, 0.2253], ["Ga", 0.1667, 0.3333, 0.2253], ["Ga", 0.3333, 0.6667, 0.2253], ["Ga", 0.3333, 0.1667, 0.2253], ["Ga", 0.5, 0.5, 0.2253], ["Ga", 0.6667, 0.8333, 0.2253], ["Ga", 0.5, 0.0, 0.2253], ["Ga", 0.6667, 0.3333, 0.2253], ["Ga", 0.8333, 0.6667, 0.2253], ["Ga", 0.8333, 0.1667, 0.2253], ["N", 0.1667, 0.6667, 0.2392], ["N", 0.3333, 1.0, 0.2392], ["N", 0.1667, 0.1667, 0.2392], ["N", 0.3333, 0.5, 0.2392], ["N", 0.5, 0.8333, 0.2392], ["N", 0.5, 0.3333, 0.2392], ["N", 0.6667, 0.6667, 0.2392], ["N", 0.8333, 1.0, 0.2392], ["N", 0.6667, 0.1667, 0.2392], ["N", 0.8333, 0.5, 0.2392], ["N", 0.0, 0.8333, 0.2392], ["N", 1.0, 0.3333, 0.2392], ["H", 0.3333, 1.0, 0.2613], ["H", 0.1667, 0.1667, 0.2613], ["H", 0.3333, 0.5, 0.2613], ["H", 0.5, 0.8333, 0.2613], ["H", 0.6667, 0.6667, 0.2613], ["H", 0.6667, 0.1667, 0.2613], ["H", 0.8333, 0.5, 0.2613], ["H", 0.0, 0.8333, 0.2613], ["H", 1.0, 0.3333, 0.2613], ["O", 0.2248, 0.193, 0.6963], ["O", 0.7829, 0.3606, 0.8001], ["O", 0.4265, 0.6968, 0.7432], ["O", 0.0081, 0.582, 0.9601], ["Al", 0.3556, 0.0525, 0.9443], ["O", 0.9987, 0.4554, 0.6501], ["O", 0.0085, 0.7636, 0.9198], ["O", 0.359, 0.1851, 0.9634], ["O", 0.1757, 0.6802, 0.7132], ["O", 0.7675, 0.7996, 0.9235], ["O", 0.8113, 0.8911, 0.7734], ["Ge", 0.9214, 0.3092, 0.6737], ["Al", 0.6728, 0.5406, 0.8852], ["O", 0.967, 0.98, 0.9636], ["Al", 0.6154, 0.7709, 0.7626], ["O", 0.6849, 0.4933, 0.6983], ["Al", 0.2651, 0.016, 0.8755], ["Ge", 0.2389, 0.2823, 0.8397], ["O", 0.3414, 0.8925, 0.7523], ["Al", 0.9459, 0.88, 0.9323], ["O", 0.8, 0.6453, 0.7984], ["Al", 0.1944, 0.3652, 0.7711], ["O", 0.7679, 0.2716, 0.6914], ["O", 0.8745, 0.4749, 0.7422], ["Al", 0.6565, 0.6299, 0.9389], ["O", 0.2841, 0.9358, 0.6951], ["O", 0.3738, 0.4263, 0.8563], ["O", 0.6209, 0.9369, 0.7612], ["O", 0.682, 0.4977, 0.9218], ["O", 0.0969, 0.2125, 0.7481], ["O", 0.0953, 0.962, 0.7329], ["O", 0.6137, 0.6301, 0.7407], ["O", 0.013, 0.0368, 0.6487], ["O", 0.8739, 0.7212, 0.7417], ["O", 0.9466, 0.2219, 0.9081], ["O", 0.0951, 0.2824, 0.9621], ["O", 0.6348, 0.409, 0.7596], ["Al", 0.6392, 0.0414, 0.9356], ["Ge", 0.9968, 0.7464, 0.8775], ["Ge", 0.1406, 0.732, 0.9406], ["O", 0.0878, 0.1934, 0.8593], ["Al", 0.0524, 0.5247, 0.7324], ["O", 0.1941, 0.2986, 0.8058], ["O", 0.3207, 0.4718, 0.7019], ["Al", 0.3869, 0.7403, 0.9248], ["O", 0.0201, 0.0488, 0.915], ["O", 0.8226, 0.6815, 0.8721], ["O", 0.4912, 0.2097, 0.6932], ["O", 0.297, 0.1237, 0.6463], ["Al", 0.1931, 0.1448, 0.7316], ["Ge", 0.5107, 0.2758, 0.8417], ["O", 0.7938, 0.0952, 0.9582], ["O", 0.2971, 0.6919, 0.9582], ["O", 0.944, 0.1642, 0.693], ["O", 0.5241, 0.5982, 0.9627], ["Ge", 0.8319, 0.2878, 0.8956], ["Al", 0.4205, 0.9933, 0.8276], ["Al", 0.4988, 0.9858, 0.7723], ["Al", 0.9728, 0.14, 0.9438], ["Al", 0.7647, 0.232, 0.8265], ["Al", 0.6702, 0.8177, 0.8922], ["Al", 0.7742, 0.3091, 0.7608], ["O", 0.6828, 0.893, 0.6495], ["O", 0.8041, 0.6398, 0.9623], ["O", 0.2005, 0.886, 0.9619], ["Al", 0.8565, 0.0163, 0.6693], ["O", 0.6786, 0.3989, 0.6478], ["O", 0.4859, 0.9011, 0.8098], ["O", 0.8549, 0.162, 0.6469], ["O", 0.338, 0.0701, 0.9084], ["Al", 0.9858, 0.2486, 0.7272], ["O", 0.8413, 0.8997, 0.6981], ["O", 0.8535, 0.2967, 0.8589], ["O", 0.3251, 0.6278, 0.8948], ["O", 0.7895, 0.6968, 0.6456], ["O", 0.0855, 0.9237, 0.8705], ["Al", 0.6571, 0.563, 0.6648], ["Al", 0.7929, 0.0452, 0.7757], ["Al", 0.3679, 0.4976, 0.6657], ["O", 0.3773, 0.0448, 0.7955], ["O", 0.5662, 0.866, 0.919], ["Al", 0.7335, 0.5486, 0.7344], ["O", 0.7854, 0.1075, 0.8094], ["Ge", 0.3972, 0.0649, 0.6721], ["O", 0.7427, 0.3469, 0.9646], ["O", 0.5931, 0.1677, 0.7639], ["O", 0.5415, 0.6868, 0.7965], ["O", 0.5717, 0.1546, 0.8385], ["Al", 0.2551, 0.7198, 0.8705], ["O", 0.502, 0.0411, 0.6477], ["O", 0.2621, 0.7917, 0.912], ["O", 0.117, 0.4612, 0.7598], ["O", 0.0306, 0.3999, 0.7062], ["O", 0.7976, 0.9719, 0.8755], ["O", 0.0818, 0.8767, 0.7871], ["Ge", 0.4881, 0.7533, 0.8231], ["O", 0.1914, 0.786, 0.6463], ["Ge", 0.9482, 0.8423, 0.7122], ["O", 0.8921, 0.453, 0.9115], ["Al", 0.6583, 0.3317, 0.6828], ["O", 0.568, 0.7572, 0.8574], ["Al", 0.9058, 0.7957, 0.7786], ["O", 0.2078, 0.3379, 0.6482], ["O", 0.4819, 0.8582, 0.6959], ["Al", 0.4829, 0.2419, 0.7714], ["Ge", 0.5355, 0.7812, 0.6711], ["O", 0.6719, 0.163, 0.909], ["O", 0.4868, 0.4666, 0.6461], ["O", 0.4942, 0.0174, 0.9578], ["O", 0.6239, 0.3967, 0.8647], ["Al", 0.2306, 0.9625, 0.7664], ["Al", 0.7082, 0.4718, 0.7954], ["O", 0.0758, 0.6531, 0.868], ["Ge", 0.4298, 0.5448, 0.7315], ["O", 0.9864, 0.7487, 0.6882], ["Al", 0.4221, 0.5893, 0.8706], ["O", 0.8513, 0.2008, 0.7533], ["O", 0.3265, 0.1691, 0.8491], ["Ge", 0.9614, 0.0989, 0.8839], ["O", 0.3832, 0.6564, 0.6489], ["O", 0.3193, 0.148, 0.7548], ["O", 0.5254, 0.3446, 0.8069], ["O", 0.5653, 0.6139, 0.8966], ["O", 0.3246, 0.6538, 0.8416], ["O", 0.362, 0.4177, 0.7583], ["Al", 0.3546, 0.7899, 0.7238], ["O", 0.3255, 0.9068, 0.8584], ["Al", 0.1497, 0.7725, 0.6824], ["Ge", 0.1776, 0.1729, 0.6614], ["Ge", 0.8204, 0.4926, 0.9423], ["O", 0.5637, 0.6478, 0.6831]]}, "structure_after_r2scan": {"lattice_angstrom": [[9.567, 5.524, 0.0], [-9.567, 5.524, 0.0], [0.0, 0.0, 46.108]], "sites_fractional": [["Ga", 0.0006, 0.4913, 0.6113], ["Ga", 0.1676, 0.8217, 0.6098], ["Ga", 0.0026, 0.9968, 0.6071], ["Ga", 0.1702, 0.3334, 0.6067], ["Ga", 0.337, 0.6669, 0.6093], ["Ga", 0.3356, 0.1589, 0.6055], ["Ga", 0.5003, 0.4931, 0.6063], ["Ga", 0.6709, 0.8323, 0.6087], ["Ga", 0.5008, 0.0033, 0.6087], ["Ga", 0.6713, 0.3384, 0.6101], ["Ga", 0.8323, 0.6655, 0.6095], ["Ga", 0.8355, 0.164, 0.6078], ["N", 0.1669, 0.6549, 0.5948], ["N", 0.3306, 0.9911, 0.5937], ["N", 0.1694, 0.1651, 0.5943], ["N", 0.3354, 0.4996, 0.5943], ["N", 0.5032, 0.8355, 0.5959], ["N", 0.501, 0.3266, 0.5937], ["N", 0.6628, 0.6643, 0.5935], ["N", 0.8358, 0.9962, 0.5944], ["N", 0.6707, 0.17, 0.5954], ["N", 0.8399, 0.502, 0.5954], ["N", 0.0039, 0.8309, 0.5956], ["N", 0.0026, 0.3287, 0.5942], ["Ga", 0.1661, 0.6644, 0.5529], ["Ga", 0.3327, 0.9979, 0.552], ["Ga", 0.1668, 0.1668, 0.5518], ["Ga", 0.3336, 0.5008, 0.5521], ["Ga", 0.5002, 0.8337, 0.553], ["Ga", 0.501, 0.3327, 0.5518], ["Ga", 0.6665, 0.667, 0.552], ["Ga", 0.8333, 0.9995, 0.5521], ["Ga", 0.6669, 0.168, 0.5529], ["Ga", 0.8348, 0.5007, 0.5532], ["Ga", 0.0007, 0.8324, 0.5529], ["Ga", 0.0003, 0.3339, 0.5523], ["N", 0.0, 0.5, 0.5383], ["N", 0.1667, 0.8333, 0.5383], ["N", 0.0, 0.0, 0.5383], ["N", 0.1667, 0.3333, 0.5383], ["N", 0.3333, 0.6667, 0.5383], ["N", 0.3333, 0.1667, 0.5383], ["N", 0.5, 0.5, 0.5383], ["N", 0.6667, 0.8333, 0.5383], ["N", 0.5, 0.0, 0.5383], ["N", 0.6667, 0.3333, 0.5383], ["N", 0.8333, 0.6667, 0.5383], ["N", 0.8333, 0.1667, 0.5383], ["Ga", 0.0, 0.5, 0.4959], ["Ga", 0.1667, 0.8333, 0.4959], ["Ga", 0.0, 0.0, 0.4959], ["Ga", 0.1667, 0.3333, 0.4959], ["Ga", 0.3333, 0.6667, 0.4959], ["Ga", 0.3333, 0.1667, 0.4959], ["Ga", 0.5, 0.5, 0.4959], ["Ga", 0.6667, 0.8333, 0.4959], ["Ga", 0.5, 0.0, 0.4959], ["Ga", 0.6667, 0.3333, 0.4959], ["Ga", 0.8333, 0.6667, 0.4959], ["Ga", 0.8333, 0.1667, 0.4959], ["N", 0.1667, 0.6667, 0.482], ["N", 0.3333, 1.0, 0.482], ["N", 0.1667, 0.1667, 0.482], ["N", 0.3333, 0.5, 0.482], ["N", 0.5, 0.8333, 0.482], ["N", 0.5, 0.3333, 0.482], ["N", 0.6667, 0.6667, 0.482], ["N", 0.8333, 1.0, 0.482], ["N", 0.6667, 0.1667, 0.482], ["N", 0.8333, 0.5, 0.482], ["N", 0.0, 0.8333, 0.482], ["N", 1.0, 0.3333, 0.482], ["Ga", 0.1667, 0.6667, 0.4395], ["Ga", 0.3333, 1.0, 0.4395], ["Ga", 0.1667, 0.1667, 0.4395], ["Ga", 0.3333, 0.5, 0.4395], ["Ga", 0.5, 0.8333, 0.4395], ["Ga", 0.5, 0.3333, 0.4395], ["Ga", 0.6667, 0.6667, 0.4395], ["Ga", 0.8333, 1.0, 0.4395], ["Ga", 0.6667, 0.1667, 0.4395], ["Ga", 0.8333, 0.5, 0.4395], ["Ga", 0.0, 0.8333, 0.4395], ["Ga", 1.0, 0.3333, 0.4395], ["N", 0.0, 0.5, 0.4257], ["N", 0.1667, 0.8333, 0.4257], ["N", 0.0, 0.0, 0.4257], ["N", 0.1667, 0.3333, 0.4257], ["N", 0.3333, 0.6667, 0.4257], ["N", 0.3333, 0.1667, 0.4257], ["N", 0.5, 0.5, 0.4257], ["N", 0.6667, 0.8333, 0.4257], ["N", 0.5, 0.0, 0.4257], ["N", 0.6667, 0.3333, 0.4257], ["N", 0.8333, 0.6667, 0.4257], ["N", 0.8333, 0.1667, 0.4257], ["Ga", 0.0, 0.5, 0.3832], ["Ga", 0.1667, 0.8333, 0.3832], ["Ga", 0.0, 0.0, 0.3832], ["Ga", 0.1667, 0.3333, 0.3832], ["Ga", 0.3333, 0.6667, 0.3832], ["Ga", 0.3333, 0.1667, 0.3832], ["Ga", 0.5, 0.5, 0.3832], ["Ga", 0.6667, 0.8333, 0.3832], ["Ga", 0.5, 0.0, 0.3832], ["Ga", 0.6667, 0.3333, 0.3832], ["Ga", 0.8333, 0.6667, 0.3832], ["Ga", 0.8333, 0.1667, 0.3832], ["N", 0.1667, 0.6667, 0.3693], ["N", 0.3333, 1.0, 0.3693], ["N", 0.1667, 0.1667, 0.3693], ["N", 0.3333, 0.5, 0.3693], ["N", 0.5, 0.8333, 0.3693], ["N", 0.5, 0.3333, 0.3693], ["N", 0.6667, 0.6667, 0.3693], ["N", 0.8333, 1.0, 0.3693], ["N", 0.6667, 0.1667, 0.3693], ["N", 0.8333, 0.5, 0.3693], ["N", 0.0, 0.8333, 0.3693], ["N", 1.0, 0.3333, 0.3693], ["H", 0.3333, 1.0, 0.3472], ["H", 0.1667, 0.1667, 0.3472], ["H", 0.3333, 0.5, 0.3472], ["H", 0.5, 0.8333, 0.3472], ["H", 0.6667, 0.6667, 0.3472], ["H", 0.6667, 0.1667, 0.3472], ["H", 0.8333, 0.5, 0.3472], ["H", 0.0, 0.8333, 0.3472], ["H", 1.0, 0.3333, 0.3472], ["Ga", 0.9979, 0.5074, 0.0], ["Ga", 0.1709, 0.8433, 0.0022], ["Ga", 0.9994, 0.0003, 0.0017], ["Ga", 0.1554, 0.3267, 0.9976], ["Ga", 0.327, 0.6659, 0.9968], ["Ga", 0.3355, 0.1759, 0.0006], ["Ga", 0.4985, 0.5108, 0.998], ["Ga", 0.6669, 0.8356, 0.0055], ["Ga", 0.4968, 0.0047, 0.9988], ["Ga", 0.669, 0.3374, 0.0006], ["Ga", 0.831, 0.6667, 0.0017], ["Ga", 0.8261, 0.1653, 0.997], ["N", 0.167, 0.6718, 0.0137], ["N", 0.3367, 0.0067, 0.015], ["N", 0.1649, 0.1678, 0.0145], ["N", 0.3241, 0.4984, 0.0116], ["N", 0.4966, 0.8342, 0.0117], ["N", 0.5054, 0.3466, 0.0132], ["N", 0.6674, 0.6711, 0.0154], ["N", 0.8322, 0.0044, 0.0147], ["N", 0.6633, 0.1655, 0.0133], ["N", 0.8343, 0.5046, 0.0155], ["N", 0.9993, 0.8332, 0.0143], ["N", 0.9906, 0.3354, 0.0124], ["Ga", 0.1666, 0.6667, 0.0561], ["Ga", 0.3345, 0.0015, 0.0567], ["Ga", 0.1671, 0.1677, 0.0563], ["Ga", 0.3317, 0.4993, 0.0548], ["Ga", 0.4976, 0.8334, 0.056], ["Ga", 0.5015, 0.336, 0.0557], ["Ga", 0.6666, 0.6656, 0.0573], ["Ga", 0.8344, 0.0023, 0.0569], ["Ga", 0.6669, 0.1665, 0.0557], ["Ga", 0.834, 0.5003, 0.0569], ["Ga", 0.9999, 0.8331, 0.0567], ["Ga", 0.9985, 0.3335, 0.0552], ["N", 0.0, 0.5, 0.0702], ["N", 0.1667, 0.8333, 0.0702], ["N", 0.0, 0.0, 0.0702], ["N", 0.1667, 0.3333, 0.0702], ["N", 0.3333, 0.6667, 0.0702], ["N", 0.3333, 0.1667, 0.0702], ["N", 0.5, 0.5, 0.0702], ["N", 0.6667, 0.8333, 0.0702], ["N", 0.5, 0.0, 0.0702], ["N", 0.6667, 0.3333, 0.0702], ["N", 0.8333, 0.6667, 0.0702], ["N", 0.8333, 0.1667, 0.0702], ["Ga", 0.0, 0.5, 0.1127], ["Ga", 0.1667, 0.8333, 0.1127], ["Ga", 0.0, 0.0, 0.1127], ["Ga", 0.1667, 0.3333, 0.1127], ["Ga", 0.3333, 0.6667, 0.1127], ["Ga", 0.3333, 0.1667, 0.1127], ["Ga", 0.5, 0.5, 0.1127], ["Ga", 0.6667, 0.8333, 0.1127], ["Ga", 0.5, 0.0, 0.1127], ["Ga", 0.6667, 0.3333, 0.1127], ["Ga", 0.8333, 0.6667, 0.1127], ["Ga", 0.8333, 0.1667, 0.1127], ["N", 0.1667, 0.6667, 0.1265], ["N", 0.3333, 1.0, 0.1265], ["N", 0.1667, 0.1667, 0.1265], ["N", 0.3333, 0.5, 0.1265], ["N", 0.5, 0.8333, 0.1265], ["N", 0.5, 0.3333, 0.1265], ["N", 0.6667, 0.6667, 0.1265], ["N", 0.8333, 1.0, 0.1265], ["N", 0.6667, 0.1667, 0.1265], ["N", 0.8333, 0.5, 0.1265], ["N", 0.0, 0.8333, 0.1265], ["N", 1.0, 0.3333, 0.1265], ["Ga", 0.1667, 0.6667, 0.169], ["Ga", 0.3333, 1.0, 0.169], ["Ga", 0.1667, 0.1667, 0.169], ["Ga", 0.3333, 0.5, 0.169], ["Ga", 0.5, 0.8333, 0.169], ["Ga", 0.5, 0.3333, 0.169], ["Ga", 0.6667, 0.6667, 0.169], ["Ga", 0.8333, 1.0, 0.169], ["Ga", 0.6667, 0.1667, 0.169], ["Ga", 0.8333, 0.5, 0.169], ["Ga", 0.0, 0.8333, 0.169], ["Ga", 1.0, 0.3333, 0.169], ["N", 0.0, 0.5, 0.1829], ["N", 0.1667, 0.8333, 0.1829], ["N", 0.0, 0.0, 0.1829], ["N", 0.1667, 0.3333, 0.1829], ["N", 0.3333, 0.6667, 0.1829], ["N", 0.3333, 0.1667, 0.1829], ["N", 0.5, 0.5, 0.1829], ["N", 0.6667, 0.8333, 0.1829], ["N", 0.5, 0.0, 0.1829], ["N", 0.6667, 0.3333, 0.1829], ["N", 0.8333, 0.6667, 0.1829], ["N", 0.8333, 0.1667, 0.1829], ["Ga", 0.0, 0.5, 0.2253], ["Ga", 0.1667, 0.8333, 0.2253], ["Ga", 0.0, 0.0, 0.2253], ["Ga", 0.1667, 0.3333, 0.2253], ["Ga", 0.3333, 0.6667, 0.2253], ["Ga", 0.3333, 0.1667, 0.2253], ["Ga", 0.5, 0.5, 0.2253], ["Ga", 0.6667, 0.8333, 0.2253], ["Ga", 0.5, 0.0, 0.2253], ["Ga", 0.6667, 0.3333, 0.2253], ["Ga", 0.8333, 0.6667, 0.2253], ["Ga", 0.8333, 0.1667, 0.2253], ["N", 0.1667, 0.6667, 0.2392], ["N", 0.3333, 1.0, 0.2392], ["N", 0.1667, 0.1667, 0.2392], ["N", 0.3333, 0.5, 0.2392], ["N", 0.5, 0.8333, 0.2392], ["N", 0.5, 0.3333, 0.2392], ["N", 0.6667, 0.6667, 0.2392], ["N", 0.8333, 1.0, 0.2392], ["N", 0.6667, 0.1667, 0.2392], ["N", 0.8333, 0.5, 0.2392], ["N", 0.0, 0.8333, 0.2392], ["N", 1.0, 0.3333, 0.2392], ["H", 0.3333, 1.0, 0.2613], ["H", 0.1667, 0.1667, 0.2613], ["H", 0.3333, 0.5, 0.2613], ["H", 0.5, 0.8333, 0.2613], ["H", 0.6667, 0.6667, 0.2613], ["H", 0.6667, 0.1667, 0.2613], ["H", 0.8333, 0.5, 0.2613], ["H", 0.0, 0.8333, 0.2613], ["H", 1.0, 0.3333, 0.2613], ["O", 0.2253, 0.188, 0.6962], ["O", 0.7817, 0.3551, 0.8002], ["O", 0.4266, 0.6915, 0.743], ["O", 0.0046, 0.5781, 0.9595], ["Al", 0.3528, 0.0494, 0.9436], ["O", 0.9998, 0.4492, 0.65], ["O", 0.0051, 0.7587, 0.9196], ["O", 0.357, 0.1826, 0.9626], ["O", 0.1766, 0.674, 0.7131], ["O", 0.7645, 0.7947, 0.923], ["O", 0.8102, 0.885, 0.7733], ["Ge", 0.9227, 0.3036, 0.6739], ["Al", 0.6677, 0.5341, 0.8849], ["O", 0.9636, 0.9759, 0.9632], ["Al", 0.6143, 0.7648, 0.7627], ["O", 0.6875, 0.4896, 0.6984], ["Al", 0.2607, 0.009, 0.875], ["Ge", 0.2359, 0.2758, 0.8397], ["O", 0.3409, 0.8878, 0.7522], ["Al", 0.9425, 0.8754, 0.9319], ["O", 0.7998, 0.6402, 0.7989], ["Al", 0.1944, 0.359, 0.771], ["O", 0.7678, 0.2657, 0.691], ["O", 0.8745, 0.4685, 0.7422], ["Al", 0.6528, 0.6255, 0.9384], ["O", 0.2847, 0.9314, 0.6948], ["O", 0.3701, 0.4199, 0.8564], ["O", 0.6192, 0.9308, 0.7611], ["O", 0.6781, 0.4929, 0.9215], ["O", 0.097, 0.2065, 0.748], ["O", 0.098, 0.957, 0.7328], ["O", 0.614, 0.6243, 0.7409], ["O", 0.0142, 0.0335, 0.6485], ["O", 0.8743, 0.7162, 0.7423], ["O", 0.9418, 0.2166, 0.9078], ["O", 0.0928, 0.2785, 0.9614], ["O", 0.6354, 0.4038, 0.7599], ["Al", 0.6349, 0.0362, 0.9352], ["Ge", 0.9927, 0.739, 0.8772], ["Ge", 0.1376, 0.7281, 0.9403], ["O", 0.0834, 0.1873, 0.859], ["Al", 0.053, 0.5196, 0.7326], ["O", 0.1923, 0.2916, 0.8057], ["O", 0.3226, 0.467, 0.7019], ["Al", 0.3823, 0.7343, 0.9245], ["O", 0.0149, 0.0434, 0.9145], ["O", 0.8185, 0.6743, 0.8719], ["O", 0.4922, 0.207, 0.6929], ["O", 0.2981, 0.1205, 0.6462], ["Al", 0.1941, 0.1395, 0.7315], ["Ge", 0.5082, 0.2688, 0.8416], ["O", 0.7902, 0.0912, 0.9577], ["O", 0.2927, 0.6873, 0.9579], ["O", 0.9452, 0.1585, 0.6932], ["O", 0.5214, 0.5952, 0.9624], ["Ge", 0.8272, 0.2824, 0.8955], ["Al", 0.4186, 0.9871, 0.8275], ["Al", 0.498, 0.9807, 0.7723], ["Al", 0.9692, 0.1355, 0.9433], ["Al", 0.7624, 0.2255, 0.8263], ["Al", 0.6659, 0.8121, 0.8919], ["Al", 0.7745, 0.3033, 0.7609], ["O", 0.6845, 0.8883, 0.6497], ["O", 0.8007, 0.6363, 0.962], ["O", 0.1984, 0.8829, 0.9614], ["Al", 0.8582, 0.0113, 0.6695], ["O", 0.6794, 0.3953, 0.6476], ["O", 0.4827, 0.8941, 0.8097], ["O", 0.8562, 0.1567, 0.6469], ["O", 0.3341, 0.0651, 0.9077], ["Al", 0.9856, 0.2429, 0.7273], ["O", 0.8437, 0.8942, 0.6981], ["O", 0.8501, 0.2907, 0.8588], ["O", 0.3208, 0.6221, 0.8946], ["O", 0.7901, 0.6931, 0.6453], ["O", 0.0812, 0.9162, 0.8698], ["Al", 0.6596, 0.5594, 0.665], ["Al", 0.791, 0.0381, 0.7757], ["Al", 0.3706, 0.4942, 0.6658], ["O", 0.3776, 0.0405, 0.7955], ["O", 0.5613, 0.8609, 0.9185], ["Al", 0.7346, 0.5438, 0.7347], ["O", 0.7828, 0.1008, 0.8093], ["Ge", 0.398, 0.0615, 0.6721], ["O", 0.7383, 0.3434, 0.9642], ["O", 0.5932, 0.1624, 0.7638], ["O", 0.5388, 0.6798, 0.7965], ["O", 0.5697, 0.1481, 0.8385], ["Al", 0.2507, 0.7127, 0.87], ["O", 0.5025, 0.0389, 0.6473], ["O", 0.2577, 0.7855, 0.9115], ["O", 0.118, 0.4556, 0.7598], ["O", 0.0309, 0.3949, 0.7064], ["O", 0.7928, 0.966, 0.8751], ["O", 0.082, 0.8724, 0.7874], ["Ge", 0.4843, 0.7461, 0.8229], ["O", 0.191, 0.782, 0.6462], ["Ge", 0.9494, 0.8362, 0.7127], ["O", 0.8878, 0.448, 0.9112], ["Al", 0.6599, 0.3281, 0.6827], ["O", 0.5644, 0.751, 0.8572], ["Al", 0.9057, 0.7911, 0.7792], ["O", 0.2115, 0.335, 0.6479], ["O", 0.4818, 0.8532, 0.6959], ["Al", 0.4832, 0.2364, 0.7714], ["Ge", 0.5381, 0.777, 0.6715], ["O", 0.6668, 0.157, 0.9086], ["O", 0.4896, 0.4644, 0.646], ["O", 0.4909, 0.0143, 0.9574], ["O", 0.6204, 0.3901, 0.8646], ["Al", 0.2304, 0.9575, 0.7666], ["Al", 0.7079, 0.4671, 0.7957], ["O", 0.0711, 0.6457, 0.8673], ["Ge", 0.4302, 0.5393, 0.7318], ["O", 0.987, 0.7424, 0.6886], ["Al", 0.4179, 0.5833, 0.8704], ["O", 0.8497, 0.1934, 0.7532], ["O", 0.3232, 0.1623, 0.8488], ["Ge", 0.9565, 0.0937, 0.8835], ["O", 0.3873, 0.6534, 0.6488], ["O", 0.3203, 0.1427, 0.7546], ["O", 0.5246, 0.3389, 0.807], ["O", 0.5616, 0.6086, 0.8964], ["O", 0.3204, 0.6466, 0.8413], ["O", 0.3618, 0.4108, 0.7583], ["Al", 0.3546, 0.785, 0.7239], ["O", 0.3218, 0.9, 0.8581], ["Al", 0.1505, 0.7672, 0.6824], ["Ge", 0.1784, 0.1692, 0.6615], ["Ge", 0.817, 0.4892, 0.942], ["O", 0.566, 0.6436, 0.6833]]}, "definitions": "The barrier for holes is the channel's valence edge less the insulator's, and that for electrons is the insulator's conduction edge less the channel's. By our own rule, the glass's valence edge passes over one filled level for every 20 anions, which in oxides usually puts it 0.2 to 0.7 eV under the highest, and with nitrogen can put it further. Its conduction edge passes over up to as many empty levels that are spread over fewer than ten atoms.", "run_times": ["r²SCAN and HSE06 on the channel's crystal (4 atoms): 11 s on 16 vCPUs (Intel Xeon).", "melt, quench and vibrations of the glass with PET-MAD, 6 runs (122 atoms): 4,022 to 5,899 s each on 4 vCPUs (AMD EPYC).", "r²SCAN relaxation of the glass in the DFT code, 5 runs (122 atoms): 102 to 635 s each on 16 vCPUs (AMD EPYC, Intel Xeon).", "levels of the glass in the DFT code, once with HSE06 and twice with dielectric-dependent PBE0, 5 runs (122 atoms): 272 to 422 s each on 16 vCPUs (AMD EPYC).", "r²SCAN relaxation of the glass in the DFT code, with no result: 557 s on 16 vCPUs (Intel Xeon).", "melt and quench of the insulator on the channel with PET-MAD, 10 runs (299 atoms): 1,350 to 2,890 s each on 16 vCPUs (AMD EPYC).", "r²SCAN relaxation of the stack in the DFT code, 10 runs (389 atoms): 254 to 959 s each on 16 vCPUs (AMD EPYC, Intel Xeon)."]}